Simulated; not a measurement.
{"formula": "La5Al2", "space_group": "Ibam", "property": "orbital make-up of the electronic states", "method": {"name": "r²SCAN, with Löwdin's projections of the states", "program": "our DFT code", "known_error": "In our tests on 61 crystals, our DFT code and VASP agreed within 0.05 eV on a centre and 1 point on a share nine times in ten, but another choice of orbitals often changes a share by 10 to 60% of itself, and typically moves a centre by 0.1 eV, or by 0.3 for an early metal's d and 0.7 for a metal's p."}, "notes": ["Our DFT code projects the states on free atoms' orbitals, made orthogonal by Löwdin's method, and our own script averages over energy, so counts and shares are approximate.", "A shell's centre is the mean energy of the middle 80% of its filled states, over all its element's atoms, and its marks are the means around their 10% and 90% points. Its count includes its share of the bonds, so a formally empty shell has one too.", "Energies are from the Fermi level, and states are counted down to −12 eV, or −17 for La 5d and Al 3p. A shell may have gaps between its marks, so its centre is a mean and needn't be a level. Weight in a distant band can pull a mark far out, and the centre too.", "Densities of states are of both spins, and are converged to about 5%, except beside narrow peaks and in dips. Those at the Fermi level are averaged over about 0.1 eV, so beside a steep edge they take in its tail.", "The rest of the states lies in shells that aren't named, such as most elements' outer s, or in no orbital, as between the atoms. Most metals' empty p shells aren't projected on, so their neighbours' counts and shares take in part of that weight.", "The d shell of La is wide enough to take in part of the neighbours' states, so its weight in the filled states and at the Fermi level can be too high.", "The f shell of La is empty in the free atom, so its count is mixed in from other states, and its weight in the filled states and at the Fermi level depends much on the projection."], "values": {"filled_shells": {"La 5d": {"electrons_per_atom": 2.3, "centre_eV": -1.15, "lower_mark_eV": -3.6, "upper_mark_eV": -0.2}, "La 4f": {"electrons_per_atom": 0.1, "centre_eV": -0.78, "lower_mark_eV": -2.4, "upper_mark_eV": -0.1}, "Al 3p": {"electrons_per_atom": 2.1, "centre_eV": -1.3, "lower_mark_eV": -2.1, "upper_mark_eV": -0.4}}, "states_at_the_fermi_level_per_eV_per_atom": 1.06, "mean_states_per_eV_per_atom_in_ranges_from_the_fermi_level": {"−1.5 to 0 eV": 1.16, "−0.3 to 0 eV": 1.16, "0 to 0.3 eV": 1.05, "0 to 1.5 eV": 1.32}, "shares_at_the_fermi_level_percent": {"La 5d": 73, "Al 3p": 10, "La 4f": 7, "the rest": 9}, "states_at_the_fermi_level_per_eV_per_atom_of_its_element": {"La 5d": 1.09, "La 4f": 0.11, "Al 3p": 0.39}}, "structure": {"cell": {"a": 8.248, "b": 15.369, "c": 6.947}, "sites": [["La", "4a", 0, 0, 0.25], ["La", "8g", 0, 0.2438, 0.25], ["La", "8j", 0.1599, 0.4189, 0], ["Al", "8j", 0.2374, 0.624, 0]], "relaxed_in": "r²SCAN", "starting_structure": "a calculated one from the Alexandria database"}, "ground_state": {"method": "r²SCAN", "program": "our DFT code", "energy_above_hull_meV_per_atom": 42, "magnetic_order": "none"}, "notes_on_the_results": {"notes": ["Within 1.5 eV of the Fermi level the density of states, per eV and atom and averaged over about 0.1 eV, is highest (2.14) at the upper end of that range. Within 1.5 eV of the Fermi level it is lowest (0.75) at −0.70 eV."]}, "run_times": {"this_property": ["Our DFT code, r²SCAN single point with density of states (14 atoms, 6×6×6 k-mesh, 11×11×11 k-mesh for the density of states): 77 s on 16 vCPUs (AMD EPYC)."]}}